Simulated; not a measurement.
{"fragment": "SiH4", "formula": "SiH4", "face": "HfSi(210)", "about": "Part of a network of reactions for the thermal atomic layer deposition of HfSi on itself. The slab was cut from the crystal at rev-vdW-DF2's lattice (a = 6.878, b = 3.778, c = 5.234 Å), and is 6.0 Å thick, with its lowest 42% of atoms held and Si outermost. In rev-vdW-DF2 it had the lowest surface energy of 39 endings of 9 low-index faces that aren't polar, each in its smallest cell, at chemical potentials midway between those of the film's equilibria with its two neighbouring solids. In rev-vdW-DF2's tests of this slab with Cl, CO and an adatom, a finer k-mesh than the energies' moved an energy of adsorption by up to 0.004 eV (0.2%), a wider cell (where the site was the same) by 0.009 eV (0.5%), and more held layers by 0.07 eV (4.1%), where the percentages are of those energies' mean size.", "method": "Plane-wave PAW DFT. rev-vdW-DF2 made the structures and vibrations, from starts that learned potentials proposed, and r²SCAN+rVV10, optB88-vdW and RPBE are single points on those structures. optB88-vdW is close kin to rev-vdW-DF2, so their agreement shows little, and RPBE has no dispersion, so it binds large fragments too weakly. A star marks what is adsorbed. Each fragment is alone in its cell on a clean face, where a film that grows is crowded and rough. Energies are electronic, with no zero-point energy unless they say so. The slab is Hf24Si24, with its lowest 20 atoms held, in a cell of 1.07 nm² by 22.5 Å, with a dipole correction. Its k-mesh is 2×2 shifted for structures and 3×3 for energies, which are extrapolated from a Gaussian smearing of 0.2 eV. Each energy had a search for lower electronic states. rev-vdW-DF2's also tested for a magnet, and the other methods have spin only where it found one. Free molecules and solids were relaxed in rev-vdW-DF2 too, in cells and meshes of their own, and each method has one cutoff for them and the slab. Atoms count as bonded within 1.22 times the sum of their covalent radii plus 0.1 Å, and hollows of different stacking aren't told apart. Wavenumbers are with the slab held still, so by the reduced mass the stretch of a bond to one of its atoms is too low, by up to about half where that atom is much the lighter.", "search": "The learned potential PET-MAD relaxed 32 starts, which were made by bringing the free molecule down onto the face, and as that could put its centre on the slab, 24 more that were docked. It then tried 16 changes to the lowest. Another learned potential relaxed 96 more starts. DFT relaxed 4 of the proposed structures.", "known_errors": ["Against 9 binding energies of H, O and small molecules on Ru, Rh and Ir, derived from measurements, the mean absolute error was 0.33 eV (29% of the mean size) in rev-vdW-DF2, 0.49 (43%) in r²SCAN+rVV10, 0.33 (29%) in optB88-vdW and 0.29 (25%) in RPBE. In rev-vdW-DF2, all of them were too strong. RPBE's error is mostly that of NH₃ and two alkanes, which it binds too weakly or not at all. In rev-vdW-DF2, 7 differences between them of over 0.2 eV (0.61 on average) were 25% off, and 100% had the right sign. So rev-vdW-DF2 missed our pass mark (0.2 eV and 25%, with differences under 50% off and 85% right in sign). Trends between faces are barely tested. No measured case had a halogen, a precursor or a large ligand, or was on Mo or a compound.", "A random 75 early fragments were searched again, about three times as hard and from another seed. In rev-vdW-DF2 that found a state over 0.1 eV lower (3% of a mean formation energy) in 6 of them, by at most 0.8 eV. The larger ones among them had had about 50 to 65 starts on PET-MAD, where later ones have 112."], "adsorption_energy_eV": {"reaction": "SiH4(g) → SiH4*", "rev-vdW-DF2": -1.21, "r²SCAN+rVV10": -1.31, "optB88-vdW": -1.14, "RPBE": -0.58, "range": "0.73 eV, 69% of their mean size (0.17 eV without RPBE)", "signs": "agree"}, "desorption": {"about": "Whole, by detailed balance with an ideal gas, assuming that every collision sticks with no barrier, on 15 sites a nm². It may react sooner. The adsorbate's atoms vibrate harmonically on a rigid slab, with imaginary modes and those under 50 cm⁻¹ raised to that, which understates the entropy of what is loosely bound.", "°C": [200, 300, 400], "rev-vdW-DF2_zero_point_change_on_adsorbing_eV": 0.05, "free_energy_of_adsorption_at_10_Pa_eV": {"rev-vdW-DF2": [-0.03, 0.21, 0.45], "r²SCAN+rVV10": [-0.13, 0.11, 0.35], "optB88-vdW": [0.04, 0.28, 0.52], "RPBE": [0.6, 0.84, 1.07]}, "log10_rate_constant_per_s": {"rev-vdW-DF2": [3.8, 5.9, 7.4], "r²SCAN+rVV10": [2.8, 5.1, 6.7], "optB88-vdW": [4.6, 6.6, 8.0], "RPBE": [10.5, 11.5, 12.1], "range": [7.7, 6.4, 5.4], "range_without_RPBE": [1.8, 1.5, 1.3]}}, "in_rev-vdW-DF2": {"bonded": "Si to 2 Hf; H to 1 Hf (×2)", "bonds_to_the_slab_Å": {"Si1–Hf(s)": [2.82, 2.83], "H3–Hf(s)": [1.99], "H5–Hf(s)": [1.98]}, "own_bonds_Å": {"Si1–H2": 1.5, "Si1–H3": 1.66, "Si1–H4": 1.5, "Si1–H5": 1.63}, "bader_charge_e": -0.58, "bader_charges_e": {"Si1": 1.99, "H2": -0.65, "H3": -0.63, "H4": -0.65, "H5": -0.64}, "work_function_eV": {"clean": 4.4, "with_it": 4.6}, "d_band_centre_of_the_bonded_atoms_when_clean_eV": 1.42, "largest_move_of_a_slab_atom_Å": 0.11, "wavenumbers_cm-1": "102 184 244 343 452 641 704 837 895 1241 1280 1399 1512 2088 2121", "poses_and_their_eV_above_it_on_the_structures_mesh": [["Si to 2 Hf; H to 1 Hf (×2)", 0.0], ["Si to 2 Hf and 1 Si; H to 1 Hf (×2)", 0.01], ["Si to 2 Hf and 1 Si; H to 1 Hf (×2)", 0.02], ["Si to 3 Hf and 1 Si; H to 1 Hf (×3)", 0.39]], "structure_Å": "Si1 0.00 0.00 1.70; H2 -1.27 0.36 2.42; H3 -0.30 -1.62 1.59; H4 1.08 -0.11 2.73; H5 0.37 1.51 1.19; Hf(s) 0.43 1.29 -0.78; Hf(s) -0.20 -1.89 -0.37"}, "run_times": ["a search for a fragment's poses with the learned potential PET-MAD (53 atoms): 121 s on 16 vCPUs (Intel Xeon).", "relaxations with a learned potential, and not DFT (53 atoms): 11 s on one shared H100.", "rev-vdW-DF2 relaxation of a slab, 5 runs (48 to 53 atoms): 46 to 134 s each on 16 vCPUs (AMD EPYC, Intel Xeon).", "rev-vdW-DF2 single point on a slab, with a search for lower electronic states, 4 runs (48 to 53 atoms): 25 to 248 s each on 16 vCPUs (AMD EPYC, Intel Xeon).", "r²SCAN+rVV10 single point on a slab, with a search for lower electronic states, 2 runs (48 to 53 atoms): 90 to 199 s each on 16 vCPUs (AMD EPYC, Intel Xeon).", "optB88-vdW single point on a slab, with a search for lower electronic states, 2 runs (48 to 53 atoms): 49 to 50 s each on 16 vCPUs (AMD EPYC).", "RPBE single point on a slab, with a search for lower electronic states, 2 runs (48 to 53 atoms): 24 to 39 s each on 16 vCPUs (AMD EPYC).", "rev-vdW-DF2 force constants of an adsorbate by finite differences in the DFT code (53 atoms): 520 s on 16 vCPUs (Intel Xeon)."]}